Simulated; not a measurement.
{"material": "amorphous Ta₀.₉In₀.₁O₂.₄ on GaN", "family": "amorphous insulators on GaN and silicon carbide", "design": {"channel": "GaN", "host": "Ta", "guest": "In", "share": 0.1, "nitrogen": 0}, "what": "one periodic stack of amorphous Ta₀.₉In₀.₁O₂.₄ and GaN(0001), with two interfaces", "formula": "Ga120In3Ta27H18N120O81", "method": "Quenched from the melt with the learned potential PET-MAD, and partly relaxed in r²SCAN with the channel's inner planes held. The barriers use this stack's line-up, HSE06 edges for the channel, and dielectric-dependent PBE0 edges for the vibrating glass. The channel is two mirrored halves, whose backs are capped with hydrogen and face each other across a gap.", "check_against_measurements": {"summary": "Barriers for holes were compared with 18 photoemission values from three groups, mostly of simple oxides on GaN. A change of insulator within one group's values was 0.63 eV off, against 1.03 eV for predicting no change, but among the metal oxides alone it was hardly better than predicting no change. Barriers for electrons failed the same check (1.6 eV off, no better than no change), and oxynitrides, the interface's own dipole and the other properties are unchecked.", "properties": {"barrier for holes": {"bar": "missed, with an error in a change of 0.63 eV, where 0.5 was allowed and predicting no change gives 1.03", "least_change_taken_as_resolved": "0.65 eV"}}, "failed": {"barrier for electrons": "an error in a change of 1.63 eV, against a bar of 0.50 and 1.60 for predicting no change"}}, "known_limit": "Against 12 measured cases on GaN and SiC, ten of this method's conduction edges were within about 0.8 eV, as often high as low. MgO's was about 3 eV too low, and that of an oxide of Al and Ti 1.5 eV too high. So a change in the barrier for electrons between insulators was no better than predicting none.", "caveats": ["By our own rule, a cell is partly crystallised if its cations' strongest Bragg peak is over half a perfect crystal's. Glassy ones have 0.15 to 0.4 of it, and some lie between.", "The hybrid's gaps of these glasses can miss those of real films by about 2 eV either way. Silica's is 9.9 eV against a measured 8.9 (Afanas'ev and Stesmans, 2000), and MgO's barriers on GaN are 2.3 eV for holes and 0.1 for electrons, against a measured 1.2 and 2.8 (Supardan and colleagues, 2019)."], "against_photoemission": "This very pair wasn't compared. In the check's Ta₂O₅ on GaN, the insulator's conduction edge over the channel's valence edge is 0.78 eV above one group's measured value, and the barrier for holes is 0.44 eV above one group's measured value. This design may miss by another amount.", "quench_ps": 13.8, "partly_crystallised": false, "strongest_bragg_peak_of_the_cations": 0.275, "barriers_ev": {"electrons": 1.94, "holes": 0.415}, "r2scan_gap_at_one_k_point_ev": 1.885, "largest_force_left_ev_angstrom": 0.083, "structure_from_learned_potential": {"lattice_angstrom": [[9.567, 5.524, 0.0], [-9.567, 5.524, 0.0], [0.0, 0.0, 47.197]], "sites_fractional": [["Ga", 0.0001, 0.5034, 0.5943], ["Ga", 0.1641, 0.8331, 0.5943], ["Ga", 0.9951, 0.9992, 0.5924], ["Ga", 0.1654, 0.3339, 0.5942], ["Ga", 0.332, 0.671, 0.5943], ["Ga", 0.3264, 0.1641, 0.5938], ["Ga", 0.4953, 0.4967, 0.5943], ["Ga", 0.6608, 0.8318, 0.5915], ["Ga", 0.4995, 0.0026, 0.5921], ["Ga", 0.6644, 0.3369, 0.5955], ["Ga", 0.8347, 0.6687, 0.595], ["Ga", 0.8321, 0.17, 0.5917], ["N", 0.1659, 0.6684, 0.5804], ["N", 0.3301, 0.0003, 0.5807], ["N", 0.1613, 0.1667, 0.5801], ["N", 0.332, 0.5033, 0.5811], ["N", 0.4966, 0.8332, 0.5794], ["N", 0.4958, 0.3301, 0.581], ["N", 0.6646, 0.6643, 0.582], ["N", 0.8286, 0.9995, 0.5796], ["N", 0.6661, 0.1724, 0.5807], ["N", 0.8319, 0.5006, 0.5812], ["N", 0.9979, 0.8343, 0.5802], ["N", 0.0004, 0.3372, 0.5809], ["Ga", 0.1668, 0.667, 0.5393], ["Ga", 0.3322, 0.9999, 0.5394], ["Ga", 0.1662, 0.167, 0.5391], ["Ga", 0.3333, 0.5008, 0.5397], ["Ga", 0.4989, 0.8327, 0.5386], ["Ga", 0.4997, 0.3326, 0.5396], ["Ga", 0.6667, 0.6656, 0.5397], ["Ga", 0.8331, 0.9999, 0.5386], ["Ga", 0.6665, 0.1681, 0.5392], ["Ga", 0.8332, 0.4998, 0.5398], ["Ga", 0.9998, 0.833, 0.5392], ["Ga", 0.001, 0.3347, 0.5393], ["N", 0.0, 0.5, 0.5259], ["N", 0.1667, 0.8333, 0.5259], ["N", 0.0, 0.0, 0.5259], ["N", 0.1667, 0.3333, 0.5259], ["N", 0.3333, 0.6667, 0.5259], ["N", 0.3333, 0.1667, 0.5259], ["N", 0.5, 0.5, 0.5259], ["N", 0.6667, 0.8333, 0.5259], ["N", 0.5, 0.0, 0.5259], ["N", 0.6667, 0.3333, 0.5259], ["N", 0.8333, 0.6667, 0.5259], ["N", 0.8333, 0.1667, 0.5259], ["Ga", 0.0, 0.5, 0.4844], ["Ga", 0.1667, 0.8333, 0.4844], ["Ga", 0.0, 0.0, 0.4844], ["Ga", 0.1667, 0.3333, 0.4844], ["Ga", 0.3333, 0.6667, 0.4844], ["Ga", 0.3333, 0.1667, 0.4844], ["Ga", 0.5, 0.5, 0.4844], ["Ga", 0.6667, 0.8333, 0.4844], ["Ga", 0.5, 0.0, 0.4844], ["Ga", 0.6667, 0.3333, 0.4844], ["Ga", 0.8333, 0.6667, 0.4844], ["Ga", 0.8333, 0.1667, 0.4844], ["N", 0.1667, 0.6667, 0.4709], ["N", 0.3333, 1.0, 0.4709], ["N", 0.1667, 0.1667, 0.4709], ["N", 0.3333, 0.5, 0.4709], ["N", 0.5, 0.8333, 0.4709], ["N", 0.5, 0.3333, 0.4709], ["N", 0.6667, 0.6667, 0.4709], ["N", 0.8333, 1.0, 0.4709], ["N", 0.6667, 0.1667, 0.4709], ["N", 0.8333, 0.5, 0.4709], ["N", 0.0, 0.8333, 0.4709], ["N", 1.0, 0.3333, 0.4709], ["Ga", 0.1667, 0.6667, 0.4294], ["Ga", 0.3333, 1.0, 0.4294], ["Ga", 0.1667, 0.1667, 0.4294], ["Ga", 0.3333, 0.5, 0.4294], ["Ga", 0.5, 0.8333, 0.4294], ["Ga", 0.5, 0.3333, 0.4294], ["Ga", 0.6667, 0.6667, 0.4294], ["Ga", 0.8333, 1.0, 0.4294], ["Ga", 0.6667, 0.1667, 0.4294], ["Ga", 0.8333, 0.5, 0.4294], ["Ga", 0.0, 0.8333, 0.4294], ["Ga", 1.0, 0.3333, 0.4294], ["N", 0.0, 0.5, 0.4158], ["N", 0.1667, 0.8333, 0.4158], ["N", 0.0, 0.0, 0.4158], ["N", 0.1667, 0.3333, 0.4158], ["N", 0.3333, 0.6667, 0.4158], ["N", 0.3333, 0.1667, 0.4158], ["N", 0.5, 0.5, 0.4158], ["N", 0.6667, 0.8333, 0.4158], ["N", 0.5, 0.0, 0.4158], ["N", 0.6667, 0.3333, 0.4158], ["N", 0.8333, 0.6667, 0.4158], ["N", 0.8333, 0.1667, 0.4158], ["Ga", 0.0, 0.5, 0.3744], ["Ga", 0.1667, 0.8333, 0.3744], ["Ga", 0.0, 0.0, 0.3744], ["Ga", 0.1667, 0.3333, 0.3744], ["Ga", 0.3333, 0.6667, 0.3744], ["Ga", 0.3333, 0.1667, 0.3744], ["Ga", 0.5, 0.5, 0.3744], ["Ga", 0.6667, 0.8333, 0.3744], ["Ga", 0.5, 0.0, 0.3744], ["Ga", 0.6667, 0.3333, 0.3744], ["Ga", 0.8333, 0.6667, 0.3744], ["Ga", 0.8333, 0.1667, 0.3744], ["N", 0.1667, 0.6667, 0.3608], ["N", 0.3333, 1.0, 0.3608], ["N", 0.1667, 0.1667, 0.3608], ["N", 0.3333, 0.5, 0.3608], ["N", 0.5, 0.8333, 0.3608], ["N", 0.5, 0.3333, 0.3608], ["N", 0.6667, 0.6667, 0.3608], ["N", 0.8333, 1.0, 0.3608], ["N", 0.6667, 0.1667, 0.3608], ["N", 0.8333, 0.5, 0.3608], ["N", 0.0, 0.8333, 0.3608], ["N", 1.0, 0.3333, 0.3608], ["H", 0.3333, 1.0, 0.3392], ["H", 0.1667, 0.1667, 0.3392], ["H", 0.3333, 0.5, 0.3392], ["H", 0.5, 0.8333, 0.3392], ["H", 0.6667, 0.6667, 0.3392], ["H", 0.6667, 0.1667, 0.3392], ["H", 0.8333, 0.5, 0.3392], ["H", 0.0, 0.8333, 0.3392], ["H", 1.0, 0.3333, 0.3392], ["Ga", 0.9958, 0.494, 0.9987], ["Ga", 0.1651, 0.8298, 0.9991], ["Ga", 0.995, 0.998, 0.0015], ["Ga", 0.1668, 0.3323, 0.9994], ["Ga", 0.3311, 0.6628, 0.0007], ["Ga", 0.3341, 0.1674, 0.001], ["Ga", 0.4969, 0.4987, 0.0008], ["Ga", 0.666, 0.8308, 0.998], ["Ga", 0.5006, 0.9998, 0.0069], ["Ga", 0.6632, 0.3345, 0.0006], ["Ga", 0.8288, 0.6602, 0.0025], ["Ga", 0.8324, 0.1673, 0.9967], ["N", 0.1636, 0.6633, 0.0125], ["N", 0.3313, 0.9973, 0.0133], ["N", 0.1641, 0.1629, 0.0135], ["N", 0.3305, 0.4979, 0.0146], ["N", 0.5004, 0.8323, 0.0137], ["N", 0.4991, 0.3342, 0.0147], ["N", 0.6639, 0.6662, 0.0139], ["N", 0.8276, 0.9996, 0.0126], ["N", 0.6665, 0.1676, 0.0136], ["N", 0.8319, 0.4961, 0.0146], ["N", 0.9994, 0.8315, 0.014], ["N", 0.9989, 0.3286, 0.0129], ["Ga", 0.1656, 0.6656, 0.0544], ["Ga", 0.3314, 0.9995, 0.0556], ["Ga", 0.1661, 0.1667, 0.0549], ["Ga", 0.3327, 0.499, 0.0553], ["Ga", 0.5006, 0.8316, 0.0556], ["Ga", 0.5006, 0.3342, 0.0554], ["Ga", 0.6661, 0.6667, 0.0551], ["Ga", 0.832, 0.0004, 0.0543], ["Ga", 0.6691, 0.1687, 0.0554], ["Ga", 0.8338, 0.4994, 0.0553], ["Ga", 0.0002, 0.8333, 0.0551], ["Ga", 0.0, 0.3325, 0.0542], ["N", 0.0, 0.5, 0.0686], ["N", 0.1667, 0.8333, 0.0686], ["N", 0.0, 0.0, 0.0686], ["N", 0.1667, 0.3333, 0.0686], ["N", 0.3333, 0.6667, 0.0686], ["N", 0.3333, 0.1667, 0.0686], ["N", 0.5, 0.5, 0.0686], ["N", 0.6667, 0.8333, 0.0686], ["N", 0.5, 0.0, 0.0686], ["N", 0.6667, 0.3333, 0.0686], ["N", 0.8333, 0.6667, 0.0686], ["N", 0.8333, 0.1667, 0.0686], ["Ga", 0.0, 0.5, 0.1101], ["Ga", 0.1667, 0.8333, 0.1101], ["Ga", 0.0, 0.0, 0.1101], ["Ga", 0.1667, 0.3333, 0.1101], ["Ga", 0.3333, 0.6667, 0.1101], ["Ga", 0.3333, 0.1667, 0.1101], ["Ga", 0.5, 0.5, 0.1101], ["Ga", 0.6667, 0.8333, 0.1101], ["Ga", 0.5, 0.0, 0.1101], ["Ga", 0.6667, 0.3333, 0.1101], ["Ga", 0.8333, 0.6667, 0.1101], ["Ga", 0.8333, 0.1667, 0.1101], ["N", 0.1667, 0.6667, 0.1236], ["N", 0.3333, 1.0, 0.1236], ["N", 0.1667, 0.1667, 0.1236], ["N", 0.3333, 0.5, 0.1236], ["N", 0.5, 0.8333, 0.1236], ["N", 0.5, 0.3333, 0.1236], ["N", 0.6667, 0.6667, 0.1236], ["N", 0.8333, 1.0, 0.1236], ["N", 0.6667, 0.1667, 0.1236], ["N", 0.8333, 0.5, 0.1236], ["N", 0.0, 0.8333, 0.1236], ["N", 1.0, 0.3333, 0.1236], ["Ga", 0.1667, 0.6667, 0.1651], ["Ga", 0.3333, 1.0, 0.1651], ["Ga", 0.1667, 0.1667, 0.1651], ["Ga", 0.3333, 0.5, 0.1651], ["Ga", 0.5, 0.8333, 0.1651], ["Ga", 0.5, 0.3333, 0.1651], ["Ga", 0.6667, 0.6667, 0.1651], ["Ga", 0.8333, 1.0, 0.1651], ["Ga", 0.6667, 0.1667, 0.1651], ["Ga", 0.8333, 0.5, 0.1651], ["Ga", 0.0, 0.8333, 0.1651], ["Ga", 1.0, 0.3333, 0.1651], ["N", 0.0, 0.5, 0.1786], ["N", 0.1667, 0.8333, 0.1786], ["N", 0.0, 0.0, 0.1786], ["N", 0.1667, 0.3333, 0.1786], ["N", 0.3333, 0.6667, 0.1786], ["N", 0.3333, 0.1667, 0.1786], ["N", 0.5, 0.5, 0.1786], ["N", 0.6667, 0.8333, 0.1786], ["N", 0.5, 0.0, 0.1786], ["N", 0.6667, 0.3333, 0.1786], ["N", 0.8333, 0.6667, 0.1786], ["N", 0.8333, 0.1667, 0.1786], ["Ga", 0.0, 0.5, 0.2201], ["Ga", 0.1667, 0.8333, 0.2201], ["Ga", 0.0, 0.0, 0.2201], ["Ga", 0.1667, 0.3333, 0.2201], ["Ga", 0.3333, 0.6667, 0.2201], ["Ga", 0.3333, 0.1667, 0.2201], ["Ga", 0.5, 0.5, 0.2201], ["Ga", 0.6667, 0.8333, 0.2201], ["Ga", 0.5, 0.0, 0.2201], ["Ga", 0.6667, 0.3333, 0.2201], ["Ga", 0.8333, 0.6667, 0.2201], ["Ga", 0.8333, 0.1667, 0.2201], ["N", 0.1667, 0.6667, 0.2337], ["N", 0.3333, 1.0, 0.2337], ["N", 0.1667, 0.1667, 0.2337], ["N", 0.3333, 0.5, 0.2337], ["N", 0.5, 0.8333, 0.2337], ["N", 0.5, 0.3333, 0.2337], ["N", 0.6667, 0.6667, 0.2337], ["N", 0.8333, 1.0, 0.2337], ["N", 0.6667, 0.1667, 0.2337], ["N", 0.8333, 0.5, 0.2337], ["N", 0.0, 0.8333, 0.2337], ["N", 1.0, 0.3333, 0.2337], ["H", 0.3333, 1.0, 0.2553], ["H", 0.1667, 0.1667, 0.2553], ["H", 0.3333, 0.5, 0.2553], ["H", 0.5, 0.8333, 0.2553], ["H", 0.6667, 0.6667, 0.2553], ["H", 0.6667, 0.1667, 0.2553], ["H", 0.8333, 0.5, 0.2553], ["H", 0.0, 0.8333, 0.2553], ["H", 1.0, 0.3333, 0.2553], ["O", 0.9263, 0.8325, 0.9117], ["O", 0.8358, 0.6596, 0.9634], ["O", 0.6962, 0.2058, 0.9075], ["In", 0.1729, 0.4941, 0.658], ["Ta", 0.232, 0.7717, 0.7088], ["Ta", 0.988, 0.6554, 0.6579], ["O", 0.6168, 0.5356, 0.6904], ["O", 0.8642, 0.1127, 0.8429], ["Ta", 0.4704, 0.7411, 0.8775], ["Ta", 0.1995, 0.886, 0.7811], ["Ta", 0.8096, 0.0014, 0.6495], ["O", 0.5866, 0.7341, 0.7338], ["O", 0.1006, 0.7531, 0.8156], ["O", 0.5926, 0.9348, 0.8766], ["O", 0.6605, 0.2264, 0.686], ["O", 0.3311, 0.7595, 0.8547], ["O", 0.8978, 0.846, 0.8261], ["O", 0.3398, 0.6908, 0.6341], ["O", 0.0051, 0.8247, 0.7767], ["Ta", 0.3758, 0.1778, 0.8109], ["Ta", 0.714, 0.3548, 0.7708], ["O", 0.6438, 0.1084, 0.8371], ["O", 0.0246, 0.5274, 0.6336], ["Ta", 0.4763, 0.853, 0.6573], ["Ta", 0.5026, 0.5059, 0.7718], ["Ta", 0.0243, 0.1702, 0.7016], ["O", 0.6564, 0.8485, 0.6316], ["O", 0.6087, 0.4303, 0.7536], ["O", 0.3356, 0.8218, 0.7772], ["O", 0.6648, 0.332, 0.9618], ["O", 0.8652, 0.4812, 0.9123], ["O", 0.3922, 0.3553, 0.7936], ["Ta", 0.8008, 0.3284, 0.9401], ["Ta", 0.4804, 0.6472, 0.9381], ["Ta", 0.1977, 0.1256, 0.8841], ["O", 0.9649, 0.9831, 0.6318], ["O", 0.8681, 0.127, 0.7261], ["O", 0.0205, 0.0378, 0.8687], ["Ta", 0.6531, 0.3818, 0.6729], ["O", 0.8057, 0.1687, 0.9585], ["In", 0.7984, 0.9275, 0.9245], ["O", 0.3642, 0.6717, 0.9631], ["O", 0.8608, 0.5325, 0.779], ["O", 0.9098, 0.0026, 0.6832], ["O", 0.1762, 0.1246, 0.8202], ["O", 0.2319, 0.9727, 0.8737], ["O", 0.842, 0.3419, 0.8627], ["O", 0.3645, 0.1944, 0.9631], ["O", 0.5031, 0.9874, 0.6301], ["O", 0.1225, 0.6127, 0.6846], ["O", 0.8126, 0.2667, 0.7897], ["Ta", 0.4995, 0.5927, 0.7064], ["O", 0.9622, 0.4533, 0.9615], ["O", 0.9592, 0.9621, 0.9625], ["O", 0.2849, 0.0753, 0.7738], ["O", 0.1773, 0.1593, 0.684], ["O", 0.2841, 0.1539, 0.6324], ["O", 0.5509, 0.9766, 0.7318], ["O", 0.4853, 0.4986, 0.9618], ["Ta", 0.7407, 0.1324, 0.8752], ["O", 0.6846, 0.6323, 0.7904], ["O", 0.1558, 0.1449, 0.9218], ["O", 0.3627, 0.6807, 0.9096], ["O", 0.2568, 0.3004, 0.8681], ["O", 0.5566, 0.2376, 0.7937], ["Ta", 0.1977, 0.8161, 0.8509], ["O", 0.8445, 0.5199, 0.6809], ["O", 0.6644, 0.3599, 0.6345], ["O", 0.6228, 0.9436, 0.7851], ["Ta", 0.9853, 0.0382, 0.8281], ["O", 0.0171, 0.3011, 0.6815], ["O", 0.454, 0.2844, 0.8446], ["O", 0.6611, 0.4779, 0.8789], ["O", 0.1528, 0.8397, 0.96], ["O", 0.1812, 0.3404, 0.6332], ["Ta", 0.3229, 0.3007, 0.9391], ["O", 0.314, 0.9816, 0.8201], ["O", 0.3979, 0.4642, 0.7364], ["O", 0.8298, 0.5703, 0.8348], ["O", 0.4523, 0.2822, 0.6782], ["O", 0.8612, 0.6678, 0.6334], ["O", 0.1827, 0.8413, 0.7389], ["O", 0.3667, 0.895, 0.6818], ["O", 0.1448, 0.8255, 0.6328], ["Ta", 0.8669, 0.6843, 0.8026], ["O", 0.4791, 0.5865, 0.8613], ["O", 0.65, 0.808, 0.9586], ["O", 0.3166, 0.4534, 0.6822], ["O", 0.2002, 0.3315, 0.9614], ["Ta", 0.4814, 0.8038, 0.7617], ["O", 0.4678, 0.4542, 0.6324], ["O", 0.6714, 0.9982, 0.6768], ["Ta", 0.467, 0.4107, 0.8753], ["Ta", 0.9807, 0.816, 0.9471], ["O", 0.333, 0.7073, 0.7275], ["O", 0.8501, 0.0891, 0.8991], ["Ta", 0.7534, 0.0996, 0.8077], ["O", 0.4125, 0.4735, 0.9137], ["O", 0.4939, 0.7185, 0.679], ["O", 0.4025, 0.2525, 0.903], ["O", 0.0433, 0.6721, 0.8702], ["O", 0.7326, 0.2728, 0.7372], ["O", 0.844, 0.1592, 0.6308], ["O", 0.4453, 0.6435, 0.7814], ["In", 0.1339, 0.9835, 0.6568], ["Ta", 0.6967, 0.1189, 0.7142], ["O", 0.0703, 0.8135, 0.684], ["Ta", 0.85, 0.5061, 0.8726], ["Ta", 0.3355, 0.3244, 0.6569], ["O", 0.9072, 0.0699, 0.7947], ["O", 0.6157, 0.7513, 0.9072]]}, "structure_after_r2scan": {"lattice_angstrom": [[9.567, 5.524, 0.0], [-9.567, 5.524, 0.0], [0.0, 0.0, 47.197]], "sites_fractional": [["Ga", 0.0027, 0.5038, 0.5946], ["Ga", 0.1665, 0.8336, 0.5945], ["Ga", 0.998, 0.9996, 0.5927], ["Ga", 0.1685, 0.3344, 0.5944], ["Ga", 0.3352, 0.6718, 0.595], ["Ga", 0.3294, 0.1651, 0.5937], ["Ga", 0.4984, 0.4977, 0.5947], ["Ga", 0.6637, 0.8327, 0.5924], ["Ga", 0.5016, 0.0028, 0.5929], ["Ga", 0.6668, 0.3373, 0.5956], ["Ga", 0.8374, 0.6689, 0.5953], ["Ga", 0.8346, 0.1705, 0.5924], ["N", 0.1689, 0.669, 0.5807], ["N", 0.3329, 0.0009, 0.5808], ["N", 0.1639, 0.1672, 0.5801], ["N", 0.335, 0.5042, 0.5812], ["N", 0.4997, 0.834, 0.5798], ["N", 0.4986, 0.3313, 0.5809], ["N", 0.6675, 0.6655, 0.5821], ["N", 0.8312, 0.0003, 0.5799], ["N", 0.6683, 0.1723, 0.581], ["N", 0.8346, 0.5011, 0.5813], ["N", 0.0002, 0.8347, 0.5802], ["N", 0.0029, 0.3375, 0.5811], ["Ga", 0.1673, 0.6671, 0.5396], ["Ga", 0.3328, 0.9999, 0.5395], ["Ga", 0.1664, 0.167, 0.5391], ["Ga", 0.3337, 0.501, 0.5399], ["Ga", 0.4993, 0.8328, 0.539], ["Ga", 0.5001, 0.3329, 0.5397], ["Ga", 0.6671, 0.666, 0.5399], ["Ga", 0.8333, 1.0, 0.5388], ["Ga", 0.6668, 0.168, 0.5395], ["Ga", 0.8336, 0.5, 0.5399], ["Ga", 0.0, 0.8331, 0.5393], ["Ga", 0.0012, 0.3347, 0.5395], ["N", 0.0, 0.5, 0.5259], ["N", 0.1667, 0.8333, 0.5259], ["N", 0.0, 0.0, 0.5259], ["N", 0.1667, 0.3333, 0.5259], ["N", 0.3333, 0.6667, 0.5259], ["N", 0.3333, 0.1667, 0.5259], ["N", 0.5, 0.5, 0.5259], ["N", 0.6667, 0.8333, 0.5259], ["N", 0.5, 0.0, 0.5259], ["N", 0.6667, 0.3333, 0.5259], ["N", 0.8333, 0.6667, 0.5259], ["N", 0.8333, 0.1667, 0.5259], ["Ga", 0.0, 0.5, 0.4844], ["Ga", 0.1667, 0.8333, 0.4844], ["Ga", 0.0, 0.0, 0.4844], ["Ga", 0.1667, 0.3333, 0.4844], ["Ga", 0.3333, 0.6667, 0.4844], ["Ga", 0.3333, 0.1667, 0.4844], ["Ga", 0.5, 0.5, 0.4844], ["Ga", 0.6667, 0.8333, 0.4844], ["Ga", 0.5, 0.0, 0.4844], ["Ga", 0.6667, 0.3333, 0.4844], ["Ga", 0.8333, 0.6667, 0.4844], ["Ga", 0.8333, 0.1667, 0.4844], ["N", 0.1667, 0.6667, 0.4709], ["N", 0.3333, 1.0, 0.4709], ["N", 0.1667, 0.1667, 0.4709], ["N", 0.3333, 0.5, 0.4709], ["N", 0.5, 0.8333, 0.4709], ["N", 0.5, 0.3333, 0.4709], ["N", 0.6667, 0.6667, 0.4709], ["N", 0.8333, 1.0, 0.4709], ["N", 0.6667, 0.1667, 0.4709], ["N", 0.8333, 0.5, 0.4709], ["N", 0.0, 0.8333, 0.4709], ["N", 1.0, 0.3333, 0.4709], ["Ga", 0.1667, 0.6667, 0.4294], ["Ga", 0.3333, 1.0, 0.4294], ["Ga", 0.1667, 0.1667, 0.4294], ["Ga", 0.3333, 0.5, 0.4294], ["Ga", 0.5, 0.8333, 0.4294], ["Ga", 0.5, 0.3333, 0.4294], ["Ga", 0.6667, 0.6667, 0.4294], ["Ga", 0.8333, 1.0, 0.4294], ["Ga", 0.6667, 0.1667, 0.4294], ["Ga", 0.8333, 0.5, 0.4294], ["Ga", 0.0, 0.8333, 0.4294], ["Ga", 1.0, 0.3333, 0.4294], ["N", 0.0, 0.5, 0.4158], ["N", 0.1667, 0.8333, 0.4158], ["N", 0.0, 0.0, 0.4158], ["N", 0.1667, 0.3333, 0.4158], ["N", 0.3333, 0.6667, 0.4158], ["N", 0.3333, 0.1667, 0.4158], ["N", 0.5, 0.5, 0.4158], ["N", 0.6667, 0.8333, 0.4158], ["N", 0.5, 0.0, 0.4158], ["N", 0.6667, 0.3333, 0.4158], ["N", 0.8333, 0.6667, 0.4158], ["N", 0.8333, 0.1667, 0.4158], ["Ga", 0.0, 0.5, 0.3744], ["Ga", 0.1667, 0.8333, 0.3744], ["Ga", 0.0, 0.0, 0.3744], ["Ga", 0.1667, 0.3333, 0.3744], ["Ga", 0.3333, 0.6667, 0.3744], ["Ga", 0.3333, 0.1667, 0.3744], ["Ga", 0.5, 0.5, 0.3744], ["Ga", 0.6667, 0.8333, 0.3744], ["Ga", 0.5, 0.0, 0.3744], ["Ga", 0.6667, 0.3333, 0.3744], ["Ga", 0.8333, 0.6667, 0.3744], ["Ga", 0.8333, 0.1667, 0.3744], ["N", 0.1667, 0.6667, 0.3608], ["N", 0.3333, 1.0, 0.3608], ["N", 0.1667, 0.1667, 0.3608], ["N", 0.3333, 0.5, 0.3608], ["N", 0.5, 0.8333, 0.3608], ["N", 0.5, 0.3333, 0.3608], ["N", 0.6667, 0.6667, 0.3608], ["N", 0.8333, 1.0, 0.3608], ["N", 0.6667, 0.1667, 0.3608], ["N", 0.8333, 0.5, 0.3608], ["N", 0.0, 0.8333, 0.3608], ["N", 1.0, 0.3333, 0.3608], ["H", 0.3333, 1.0, 0.3392], ["H", 0.1667, 0.1667, 0.3392], ["H", 0.3333, 0.5, 0.3392], ["H", 0.5, 0.8333, 0.3392], ["H", 0.6667, 0.6667, 0.3392], ["H", 0.6667, 0.1667, 0.3392], ["H", 0.8333, 0.5, 0.3392], ["H", 0.0, 0.8333, 0.3392], ["H", 1.0, 0.3333, 0.3392], ["Ga", 0.9975, 0.4946, 0.9988], ["Ga", 0.1667, 0.8304, 0.9994], ["Ga", 0.9962, 0.9974, 0.001], ["Ga", 0.1687, 0.3323, 0.9988], ["Ga", 0.3328, 0.663, 0.0007], ["Ga", 0.3356, 0.1682, 0.001], ["Ga", 0.4984, 0.4993, 0.0006], ["Ga", 0.6673, 0.8313, 0.9977], ["Ga", 0.5019, 0.0003, 0.0064], ["Ga", 0.6647, 0.3351, 0.0007], ["Ga", 0.8304, 0.6609, 0.0023], ["Ga", 0.8339, 0.1687, 0.9972], ["N", 0.1655, 0.6639, 0.0127], ["N", 0.3329, 0.9982, 0.0134], ["N", 0.1653, 0.1628, 0.0133], ["N", 0.3318, 0.4976, 0.0145], ["N", 0.5021, 0.8332, 0.0136], ["N", 0.5006, 0.3349, 0.0147], ["N", 0.6656, 0.6669, 0.0138], ["N", 0.8295, 0.0001, 0.0125], ["N", 0.6674, 0.1682, 0.0138], ["N", 0.8335, 0.4968, 0.0147], ["N", 0.0006, 0.8318, 0.0142], ["N", 0.0015, 0.3296, 0.013], ["Ga", 0.1658, 0.6656, 0.0543], ["Ga", 0.3317, 0.9997, 0.0555], ["Ga", 0.1661, 0.1668, 0.0547], ["Ga", 0.3327, 0.4988, 0.0551], ["Ga", 0.5008, 0.8318, 0.0554], ["Ga", 0.5007, 0.3344, 0.0553], ["Ga", 0.6663, 0.6668, 0.0549], ["Ga", 0.8322, 0.0003, 0.0541], ["Ga", 0.6689, 0.1687, 0.0553], ["Ga", 0.8339, 0.4997, 0.0552], ["Ga", 0.0001, 0.8333, 0.0551], ["Ga", 0.0006, 0.3327, 0.0541], ["N", 0.0, 0.5, 0.0686], ["N", 0.1667, 0.8333, 0.0686], ["N", 0.0, 0.0, 0.0686], ["N", 0.1667, 0.3333, 0.0686], ["N", 0.3333, 0.6667, 0.0686], ["N", 0.3333, 0.1667, 0.0686], ["N", 0.5, 0.5, 0.0686], ["N", 0.6667, 0.8333, 0.0686], ["N", 0.5, 0.0, 0.0686], ["N", 0.6667, 0.3333, 0.0686], ["N", 0.8333, 0.6667, 0.0686], ["N", 0.8333, 0.1667, 0.0686], ["Ga", 0.0, 0.5, 0.1101], ["Ga", 0.1667, 0.8333, 0.1101], ["Ga", 0.0, 0.0, 0.1101], ["Ga", 0.1667, 0.3333, 0.1101], ["Ga", 0.3333, 0.6667, 0.1101], ["Ga", 0.3333, 0.1667, 0.1101], ["Ga", 0.5, 0.5, 0.1101], ["Ga", 0.6667, 0.8333, 0.1101], ["Ga", 0.5, 0.0, 0.1101], ["Ga", 0.6667, 0.3333, 0.1101], ["Ga", 0.8333, 0.6667, 0.1101], ["Ga", 0.8333, 0.1667, 0.1101], ["N", 0.1667, 0.6667, 0.1236], ["N", 0.3333, 1.0, 0.1236], ["N", 0.1667, 0.1667, 0.1236], ["N", 0.3333, 0.5, 0.1236], ["N", 0.5, 0.8333, 0.1236], ["N", 0.5, 0.3333, 0.1236], ["N", 0.6667, 0.6667, 0.1236], ["N", 0.8333, 1.0, 0.1236], ["N", 0.6667, 0.1667, 0.1236], ["N", 0.8333, 0.5, 0.1236], ["N", 0.0, 0.8333, 0.1236], ["N", 1.0, 0.3333, 0.1236], ["Ga", 0.1667, 0.6667, 0.1651], ["Ga", 0.3333, 1.0, 0.1651], ["Ga", 0.1667, 0.1667, 0.1651], ["Ga", 0.3333, 0.5, 0.1651], ["Ga", 0.5, 0.8333, 0.1651], ["Ga", 0.5, 0.3333, 0.1651], ["Ga", 0.6667, 0.6667, 0.1651], ["Ga", 0.8333, 1.0, 0.1651], ["Ga", 0.6667, 0.1667, 0.1651], ["Ga", 0.8333, 0.5, 0.1651], ["Ga", 0.0, 0.8333, 0.1651], ["Ga", 1.0, 0.3333, 0.1651], ["N", 0.0, 0.5, 0.1786], ["N", 0.1667, 0.8333, 0.1786], ["N", 0.0, 0.0, 0.1786], ["N", 0.1667, 0.3333, 0.1786], ["N", 0.3333, 0.6667, 0.1786], ["N", 0.3333, 0.1667, 0.1786], ["N", 0.5, 0.5, 0.1786], ["N", 0.6667, 0.8333, 0.1786], ["N", 0.5, 0.0, 0.1786], ["N", 0.6667, 0.3333, 0.1786], ["N", 0.8333, 0.6667, 0.1786], ["N", 0.8333, 0.1667, 0.1786], ["Ga", 0.0, 0.5, 0.2201], ["Ga", 0.1667, 0.8333, 0.2201], ["Ga", 0.0, 0.0, 0.2201], ["Ga", 0.1667, 0.3333, 0.2201], ["Ga", 0.3333, 0.6667, 0.2201], ["Ga", 0.3333, 0.1667, 0.2201], ["Ga", 0.5, 0.5, 0.2201], ["Ga", 0.6667, 0.8333, 0.2201], ["Ga", 0.5, 0.0, 0.2201], ["Ga", 0.6667, 0.3333, 0.2201], ["Ga", 0.8333, 0.6667, 0.2201], ["Ga", 0.8333, 0.1667, 0.2201], ["N", 0.1667, 0.6667, 0.2337], ["N", 0.3333, 1.0, 0.2337], ["N", 0.1667, 0.1667, 0.2337], ["N", 0.3333, 0.5, 0.2337], ["N", 0.5, 0.8333, 0.2337], ["N", 0.5, 0.3333, 0.2337], ["N", 0.6667, 0.6667, 0.2337], ["N", 0.8333, 1.0, 0.2337], ["N", 0.6667, 0.1667, 0.2337], ["N", 0.8333, 0.5, 0.2337], ["N", 0.0, 0.8333, 0.2337], ["N", 1.0, 0.3333, 0.2337], ["H", 0.3333, 1.0, 0.2553], ["H", 0.1667, 0.1667, 0.2553], ["H", 0.3333, 0.5, 0.2553], ["H", 0.5, 0.8333, 0.2553], ["H", 0.6667, 0.6667, 0.2553], ["H", 0.6667, 0.1667, 0.2553], ["H", 0.8333, 0.5, 0.2553], ["H", 0.0, 0.8333, 0.2553], ["H", 1.0, 0.3333, 0.2553], ["O", 0.9295, 0.8299, 0.911], ["O", 0.8394, 0.6617, 0.9635], ["O", 0.6994, 0.2103, 0.908], ["In", 0.1817, 0.497, 0.6581], ["Ta", 0.2366, 0.7711, 0.7093], ["Ta", 0.9932, 0.656, 0.6581], ["O", 0.62, 0.5343, 0.6912], ["O", 0.8682, 0.1184, 0.8438], ["Ta", 0.4762, 0.7435, 0.8772], ["Ta", 0.2, 0.8882, 0.7811], ["Ta", 0.8176, 0.0038, 0.6501], ["O", 0.5906, 0.7218, 0.7369], ["O", 0.1018, 0.7543, 0.8153], ["O", 0.6009, 0.937, 0.8776], ["O", 0.6701, 0.2296, 0.6862], ["O", 0.3365, 0.763, 0.855], ["O", 0.8978, 0.8492, 0.8264], ["O", 0.3481, 0.6913, 0.6348], ["O", 0.0064, 0.8299, 0.7768], ["Ta", 0.3756, 0.1818, 0.8103], ["Ta", 0.7151, 0.3579, 0.7711], ["O", 0.6461, 0.1121, 0.8386], ["O", 0.0312, 0.5294, 0.6338], ["Ta", 0.485, 0.8553, 0.6582], ["Ta", 0.5063, 0.5129, 0.7717], ["Ta", 0.036, 0.1779, 0.7021], ["O", 0.6634, 0.8491, 0.6325], ["O", 0.6119, 0.4349, 0.7538], ["O", 0.3386, 0.8255, 0.7775], ["O", 0.6696, 0.3377, 0.962], ["O", 0.8684, 0.4899, 0.9129], ["O", 0.3976, 0.3615, 0.7936], ["Ta", 0.8053, 0.3341, 0.9403], ["Ta", 0.4849, 0.6477, 0.9381], ["Ta", 0.2021, 0.1268, 0.8835], ["O", 0.9715, 0.9845, 0.6322], ["O", 0.8775, 0.1349, 0.726], ["O", 0.0221, 0.0387, 0.8693], ["Ta", 0.6594, 0.3819, 0.6729], ["O", 0.8087, 0.1759, 0.9593], ["In", 0.803, 0.9224, 0.9229], ["O", 0.3686, 0.6707, 0.9634], ["O", 0.8634, 0.5364, 0.7792], ["O", 0.9185, 0.0095, 0.6839], ["O", 0.1778, 0.1301, 0.8209], ["O", 0.2355, 0.9722, 0.8737], ["O", 0.8506, 0.3474, 0.8639], ["O", 0.3693, 0.1954, 0.9632], ["O", 0.5075, 0.9873, 0.6308], ["O", 0.128, 0.6122, 0.685], ["O", 0.8133, 0.2712, 0.791], ["Ta", 0.503, 0.5902, 0.7075], ["O", 0.9681, 0.4606, 0.9615], ["O", 0.964, 0.9591, 0.9623], ["O", 0.2845, 0.078, 0.7735], ["O", 0.1842, 0.1613, 0.6835], ["O", 0.2911, 0.1569, 0.6323], ["O", 0.5624, 0.9729, 0.7326], ["O", 0.4895, 0.4989, 0.9617], ["Ta", 0.7461, 0.1367, 0.8761], ["O", 0.6858, 0.6342, 0.7914], ["O", 0.1607, 0.1405, 0.9215], ["O", 0.3701, 0.6832, 0.9095], ["O", 0.2585, 0.3047, 0.8692], ["O", 0.5587, 0.2424, 0.7942], ["Ta", 0.2023, 0.818, 0.8505], ["O", 0.8496, 0.5228, 0.6812], ["O", 0.6709, 0.3586, 0.6345], ["O", 0.622, 0.9434, 0.787], ["Ta", 0.9864, 0.0413, 0.8287], ["O", 0.0239, 0.3035, 0.6813], ["O", 0.4501, 0.281, 0.8449], ["O", 0.6635, 0.4773, 0.8788], ["O", 0.1573, 0.8404, 0.9605], ["O", 0.1889, 0.343, 0.6332], ["Ta", 0.3271, 0.2992, 0.9387], ["O", 0.314, 0.9848, 0.8199], ["O", 0.3947, 0.46, 0.7364], ["O", 0.8344, 0.5754, 0.8352], ["O", 0.4584, 0.2813, 0.678], ["O", 0.8668, 0.6694, 0.6336], ["O", 0.1841, 0.8391, 0.7391], ["O", 0.3753, 0.896, 0.6829], ["O", 0.151, 0.828, 0.633], ["Ta", 0.8696, 0.6869, 0.8029], ["O", 0.4839, 0.5881, 0.8612], ["O", 0.6539, 0.8099, 0.9585], ["O", 0.3211, 0.452, 0.6825], ["O", 0.2033, 0.3291, 0.9611], ["Ta", 0.4833, 0.8048, 0.763], ["O", 0.4777, 0.4601, 0.6328], ["O", 0.6774, 0.9986, 0.6772], ["Ta", 0.4699, 0.4126, 0.8751], ["Ta", 0.9857, 0.8139, 0.9464], ["O", 0.3388, 0.7089, 0.7284], ["O", 0.8544, 0.0938, 0.9005], ["Ta", 0.7547, 0.1037, 0.8087], ["O", 0.4167, 0.4738, 0.9137], ["O", 0.4976, 0.7204, 0.6811], ["O", 0.4067, 0.2532, 0.9028], ["O", 0.0494, 0.6751, 0.8703], ["O", 0.7292, 0.2678, 0.7382], ["O", 0.8497, 0.1607, 0.6313], ["O", 0.4413, 0.6433, 0.7829], ["In", 0.1404, 0.9852, 0.657], ["Ta", 0.7036, 0.1199, 0.7148], ["O", 0.077, 0.8136, 0.6841], ["Ta", 0.8554, 0.5104, 0.8729], ["Ta", 0.3442, 0.3269, 0.6568], ["O", 0.908, 0.0742, 0.7956], ["O", 0.6207, 0.7478, 0.907]]}, "definitions": "The barrier for holes is the channel's valence edge less the insulator's, and that for electrons is the insulator's conduction edge less the channel's. By our own rule, the glass's valence edge passes over one filled level for every 20 anions, which in oxides usually puts it 0.2 to 0.7 eV under the highest, and with nitrogen can put it further. Its conduction edge passes over up to as many empty levels that are spread over fewer than ten atoms.", "run_times": ["r²SCAN and HSE06 on the channel's crystal (4 atoms): 11 s on 16 vCPUs (Intel Xeon).", "melt, quench and vibrations of the glass with PET-MAD, 6 runs (102 atoms): 977 to 1,163 s each on 4 vCPUs (Intel Xeon).", "r²SCAN relaxation of the glass in the DFT code, 6 runs (102 atoms): 359 to 1,834 s each on 16 vCPUs (Intel Xeon).", "levels of the glass in the DFT code, once with HSE06 and twice with dielectric-dependent PBE0, 6 runs (102 atoms): 379 to 1,268 s each on 16 vCPUs (Intel Xeon).", "melt and quench of the insulator on the channel with PET-MAD, 10 runs (279 atoms): 822 to 1,448 s each on 16 vCPUs (AMD EPYC, Intel Xeon).", "r²SCAN relaxation of the stack in the DFT code, 10 runs (369 atoms): 423 to 1,060 s each on 16 vCPUs (Intel Xeon)."]}